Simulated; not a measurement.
{"formula": "Ni3C", "space_group": "R-3c", "property": "surface energy and work function", "of": {"face": "(0 0 0 1)", "terminations": ["3 Ni, with C at 1.07 Å beneath it as cut", "C, with 3 Ni at 1.07 Å beneath it as cut"]}, "method": {"name": "r²SCAN on a slab", "program": "dft", "known_error": "In our r²SCAN tests, work functions were 0.2 eV too low on average and up to 0.7 (37 faces of 16 crystals), and five elements' mean surface energies within 21% of measurement; compounds' are untested."}, "notes": ["The slab has no spin, so any moment that Ni would take up at the face is left out.", "The surface stress is rough: in our test on one face of a metal, it went from 0.8 to 1.9 N/m with the mesh and the thickness.", "The cut breaks 50.2 Ni–Ni (2.60 to 2.63 Å) and 16.7 Ni–C (1.87 Å) bonds per nm², for the two new faces together.", "The slab's two sides differ, so its energy and stress are their means, and any pair of numbers is in the order of the terminations.", "The slab is bare and stoichiometric. A learned potential (PET-OMat) chose its cut and starting positions, from which r²SCAN relaxed it, with its middle held. A reconstruction may have been missed, and no other thickness was tried."], "structure": {"cell": {"a": 4.551, "c": 12.817}, "sites": [["Ni", "18e", 0.3273, 0, 0.25], ["C", "6b", 0, 0, 0]], "relaxed_in": "r²SCAN", "starting_structure": "a calculated one from the Materials Project", "slab": {"atoms": 24, "thickness_A": 12.8, "surface_cell": {"a": 4.55, "b": 4.55, "gamma": 120.0}}}, "values": {"mean_surface_energy_J_per_m2": 2.43, "work_function_eV": [5.12, 5.86], "mean_tensile_surface_stress_averaged_over_directions_N_per_m": 2.7, "outer_atoms_move_out_from_slab_middle_A": [{"Ni": -0.11}, {"C": -0.17}]}, "ground_state": {"method": "r²SCAN", "program": "dft", "energy_above_hull_meV_per_atom": 76, "magnetic_order": "none"}, "notes_on_the_results": {"notes": ["Another cut of this face gives 2.41 J/m²."]}, "run_times": {"this_property": ["The learned potential PET-OMat, first guess at the structure, which DFT may not use (8 atoms): 7 s on 4 vCPUs (AMD EPYC).", "The learned potential PET-OMat, screening and relaxations of candidate slabs, 3 runs (at most 112 atoms): from 42 s (1 face) to 4.4 min (13 faces) on 16 vCPUs (Intel Xeon), summing to 5.8 min.", "r²SCAN relaxation in a fixed cell, 5 runs (cell with vacuum): from 44 s (24 atoms, 64 k-points, 4 steps) to 11 min (64 atoms, 32 k-points, 5 steps) on 16 vCPUs (AMD EPYC), summing to 29 min.", "r²SCAN single point, 8 runs: from 21 s (24 atoms, 144 k-points, cell with vacuum) to 3.7 min (64 atoms, 66 k-points, cell with vacuum) on 16 vCPUs (AMD EPYC), summing to 12 min.", "r²SCAN single point, 2 runs (8 atoms): 76 s (2,304 k-points) and 2.8 min (2,640 k-points) on 4 vCPUs (AMD EPYC).", "Together these used 13 vCPU-hours.", "These runs were for 5 cuts of its faces together."]}}